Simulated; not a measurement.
{"formula": "CuAu2Zn8", "space_group": "C2/m", "property": "optical response and colour of a metal", "method": {"name": "r²SCAN", "program": "dft", "known_error": "In our tests on 21 metals, its reflectance near 633 nm missed the measured one by 4 percentage points in the median, but by 19 to 28 in copper, TiN and AuAl₂, and in an earlier test by 38 in VN."}, "notes": ["The spectrum is that of independent particles, without local fields or spin–orbit coupling. The free electrons' damping isn't calculated, but taken as 0.1 eV. The transitions between bands are smeared by 0.1 eV, and their lifetimes, which would smooth peaks and dips, are left out.", "A reflectance is a flat surface's at normal incidence, and the colour is that of its mirror reflection in daylight. They and ε are means over polarisations. The film is free-standing and has that mean ε, and the sunlight is AM1.5G. The sphere is far smaller than the wavelength, and a value for a range is a mean over photon energy. The dip is the lowest clear local minimum from 390 to 750 nm, and its place is only rough.", "The lowest plasmon is taken as the first energy at which ε₁ rises through zero with an ε₂ under 2, or under 5 if that zero is sharp. The strongest peak of energy loss can lie far higher. Over 8 eV ε₁ often grazes zero, so the plasmon can be many eV wide, and another zero could have counted. Its energy hasn't been tested against measurement."], "caution": "The crystal's structure or ground state is in some doubt; see the notes after the results.", "structure": {"cell": {"a": 17.079, "b": 4.348, "c": 4.633, "beta": 104.86}, "sites": [["Cu", "2a", 0, 0, 0], ["Au", "4i", 0.3327, 0, 0.241], ["Zn", "4i", 0.0757, 0, 0.5385], ["Zn", "4i", 0.1572, 0, 0.095], ["Zn", "4i", 0.2513, 0, 0.6658], ["Zn", "4i", 0.4265, 0, 0.8313]], "relaxed_in": "r²SCAN", "starting_structure": "a calculated one from the Alexandria database"}, "values": {"unscreened_plasma_energy_of_free_electrons_eV": 7.6, "least_unscreened_plasma_energy_over_polarisations_eV": 6.63, "polarisation_of_plasmon_and_onset": "in the direction in which the crystal conducts best", "lowest_plasmon_eV": 11.92, "interband_onset_eV": null, "reflectance_percent": {"450 nm": 64, "550 nm": 66, "633 nm": 76, "650 nm": 78}, "permittivity_at_633_nm": {"ε1": -17, "ε2": 13}, "dip_in_reflectance": {"wavelength_nm": 520, "reflectance_percent": 63}, "interband_ε2": {"0.5 eV": 93, "0.75 eV": 59, "1 eV": 41, "1.25 eV": 28, "1.5 eV": 19, "2 eV": 12, "3 eV": 13, "5 eV": 3.7}, "plasmonic_quality_−ε1/ε2_at_633_nm": 1.3, "colour_CIELAB": {"L*": 86, "a*": 6, "b*": 3, "C*": 7}, "sunlight_absorbed_by_an_opaque_piece_percent": 22, "daylight_through_a_10_nm_film_percent": 27, "width_of_hyperbolic_range_eV": 0.0, "absorption_of_a_small_sphere_in_water_um2_per_um3": {"400 to 700 nm": 15, "700 to 1350 nm": 2.0}, "mean_interband_ε2_from_800_to_2500_nm": 44}, "ground_state": {"method": "r²SCAN", "program": "dft", "energy_above_hull_meV_per_atom": 51, "magnetic_order": "none"}, "notes_on_the_results": {"notes": ["The free electrons' plasma energy is 7.60 eV (8.5 along b, 7.6 at 11° from c and 6.6 at 26° from a). The plasmon is given for light polarised in the direction in which the crystal conducts best. With the transitions between bands, the lowest plasmon lies at 11.92 eV, where that polarisation's ε₁ rises through zero and ε₂, with the free electrons' part, is 1.4.", "Up to 8 eV, the mean ε₂ of the transitions between bands has a local peak of 15 at 2.5 eV. For light polarised in the direction in which the crystal conducts best, the ε₂ of the transitions between bands is already over 1 at 0.3 eV, the lowest energy that is looked at, so no onset is given. A clear window, in which it stays under 1 just above the plasmon, is looked for only where the plasmon lies under 5 eV.", "At 633 nm, depending on the polarisation, the reflectance runs from 74 to 80%, a contrast of 6 points.", "The absorption of a small sphere of it in water has no strong, clear peak between 0.5 and 5 eV, but rises to 141 μm² per μm³ by 5 eV. The sphere's plasmon needs ε₁ near −3.5 and a small ε₂.", "The remaining notes are on the crystal's structure and ground state.", "The crystal's relaxation moved far from the starting structure."]}, "run_times": {"this_property": ["r²SCAN single point with independent-particle optics (11 atoms, 384 k-points, 192-point k-mesh for the optics, 130 bands, k·p interpolation between the k-points): 45 s on 16 vCPUs (AMD EPYC)."]}}